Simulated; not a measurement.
{"series": "A free film of tetragonal (P4₂/nmc) HfO2 with (001) faces, 6 layers of cations thick, at its crystal's own lattice, with n × (O added as a peroxide) on each face of the cell", "what_changes": "the number n", "about": "These values are gathered from the members' own records, and the series may have further members that aren't given here. A pair of members is compared in the methods that have both. The methods disagree on it if two put it in opposite orders, each by more than any stated margin, and it's otherwise too close to tell if one is within that margin. Signs are counted likewise. A percentage is null where the mean size is within the margin. Agreement between methods doesn't show that they're right.", "quantities": [{"quantity": "the mean surface energy of its two faces, against free O2 at 0 K, in J/m²", "methods_and_checks": ["Single points, in VASP unless another code is named, on r²SCAN+rVV10 structures that the learned potential PET-MAD searched, at 0 K with static nuclei. One-shot HSE06 is HSE06's energy and levels on r²SCAN+rVV10's orbitals, without self-consistency. It hasn't been checked against measurements. A search with twice the effort, from another seed, found a lower form, by over 0.02 J/m², in 3 of 34 films with an ending or moved ions that keep their phase. The largest gain was 0.09 J/m², or 8% of their mean surface energy. The records give the forms so found, but a film with no such start may have missed as much."], "members": [{"member": "n = 1", "note": "A film that we count as having left this phase is 0.10 J/m² lower in r²SCAN+rVV10. Any faces with which it leaves its phase are passed over, so its faces needn't be those that it has at other thicknesses. The bare film that its change counts from is only metastable, 0.19 J/m² over one that has left the phase, in r²SCAN+rVV10.", "r²SCAN+rVV10": 1.746, "r²SCAN": 1.544, "PBEsol": 1.404, "LDA": 1.504, "one-shot HSE06": 1.517, "HSE06": 1.512}, {"member": "n = 2", "note": "A film that we count as having left this phase is 0.09 J/m² lower in r²SCAN+rVV10. The bare film that its change counts from is only metastable, 0.19 J/m² over one that has left the phase, in r²SCAN+rVV10.", "r²SCAN+rVV10": 2.131, "r²SCAN": 2.005, "PBEsol": 1.726, "LDA": 1.583, "one-shot HSE06": 2.044, "HSE06": 2.033}], "agreement": {"margin": 0.02, "all methods": {"on_each_member's_sign": {"agree": 2, "disagree": 0}, "on_each_pair's_order": {"agree": 1, "disagree": 0}}, "r²SCAN against r²SCAN+rVV10": {"on_each_member's_sign": {"agree": 2, "disagree": 0}, "on_each_pair's_order": {"agree": 1, "disagree": 0}, "mean_difference": -0.164, "mean_absolute_difference_as_percent_of_the_mean_size": 8.5, "mean_absolute_difference_in_changes_between_members_as_percent_of_their_mean_size": 19.7}, "PBEsol against r²SCAN+rVV10": {"on_each_member's_sign": {"agree": 2, "disagree": 0}, "on_each_pair's_order": {"agree": 1, "disagree": 0}, "mean_difference": -0.373, "mean_absolute_difference_as_percent_of_the_mean_size": 19.3, "mean_absolute_difference_in_changes_between_members_as_percent_of_their_mean_size": 16.4}, "LDA against r²SCAN+rVV10": {"on_each_member's_sign": {"agree": 2, "disagree": 0}, "on_each_pair's_order": {"agree": 1, "disagree": 0}, "mean_difference": -0.395, "mean_absolute_difference_as_percent_of_the_mean_size": 20.4, "mean_absolute_difference_in_changes_between_members_as_percent_of_their_mean_size": 79.5}, "one-shot HSE06 against r²SCAN+rVV10": {"on_each_member's_sign": {"agree": 2, "disagree": 0}, "on_each_pair's_order": {"agree": 1, "disagree": 0}, "mean_difference": -0.158, "mean_absolute_difference_as_percent_of_the_mean_size": 8.2, "mean_absolute_difference_in_changes_between_members_as_percent_of_their_mean_size": 36.9}, "HSE06 against r²SCAN+rVV10": {"on_each_member's_sign": {"agree": 2, "disagree": 0}, "on_each_pair's_order": {"agree": 1, "disagree": 0}, "mean_difference": -0.166, "mean_absolute_difference_as_percent_of_the_mean_size": 8.6, "mean_absolute_difference_in_changes_between_members_as_percent_of_their_mean_size": 35.3}}}, {"quantity": "the film's energy over the compound's usual crystal, against free O2 at 0 K, in meV per cation", "methods_and_checks": ["Single points, in VASP unless another code is named, on r²SCAN+rVV10 structures that the learned potential PET-MAD searched, at 0 K with static nuclei. One-shot HSE06 is HSE06's energy and levels on r²SCAN+rVV10's orbitals, without self-consistency. It hasn't been checked against measurements. A search with twice the effort, from another seed, found a lower form, by over 0.02 J/m², in 3 of 34 films with an ending or moved ions that keep their phase. The largest gain was 0.09 J/m², or 8% of their mean surface energy. The records give the forms so found, but a film with no such start may have missed as much."], "members": [{"member": "n = 1", "note": "A film that we count as having left this phase is 0.10 J/m² lower in r²SCAN+rVV10. Any faces with which it leaves its phase are passed over, so its faces needn't be those that it has at other thicknesses. The bare film that its change counts from is only metastable, 0.19 J/m² over one that has left the phase, in r²SCAN+rVV10.", "r²SCAN+rVV10": 589.4, "r²SCAN": 555.9, "PBEsol": 506.0, "LDA": 512.2, "one-shot HSE06": 556.7, "HSE06": 554.5}, {"member": "n = 2", "note": "A film that we count as having left this phase is 0.09 J/m² lower in r²SCAN+rVV10. The bare film that its change counts from is only metastable, 0.19 J/m² over one that has left the phase, in r²SCAN+rVV10.", "r²SCAN+rVV10": 691.3, "r²SCAN": 677.7, "PBEsol": 591.4, "LDA": 533.3, "one-shot HSE06": 695.9, "HSE06": 692.2}], "agreement": {"margin": 3.0, "all methods": {"on_each_member's_sign": {"agree": 2, "disagree": 0}, "on_each_pair's_order": {"agree": 1, "disagree": 0}}, "r²SCAN against r²SCAN+rVV10": {"on_each_member's_sign": {"agree": 2, "disagree": 0}, "on_each_pair's_order": {"agree": 1, "disagree": 0}, "mean_difference": -23.5, "mean_absolute_difference_as_percent_of_the_mean_size": 3.7, "mean_absolute_difference_in_changes_between_members_as_percent_of_their_mean_size": 19.5}, "PBEsol against r²SCAN+rVV10": {"on_each_member's_sign": {"agree": 2, "disagree": 0}, "on_each_pair's_order": {"agree": 1, "disagree": 0}, "mean_difference": -91.6, "mean_absolute_difference_as_percent_of_the_mean_size": 14.3, "mean_absolute_difference_in_changes_between_members_as_percent_of_their_mean_size": 16.2}, "LDA against r²SCAN+rVV10": {"on_each_member's_sign": {"agree": 2, "disagree": 0}, "on_each_pair's_order": {"agree": 1, "disagree": 0}, "mean_difference": -118.0, "mean_absolute_difference_as_percent_of_the_mean_size": 18.4, "mean_absolute_difference_in_changes_between_members_as_percent_of_their_mean_size": 79.3}, "one-shot HSE06 against r²SCAN+rVV10": {"on_each_member's_sign": {"agree": 2, "disagree": 0}, "on_each_pair's_order": {"agree": 1, "disagree": 0}, "mean_difference": -14.0, "mean_absolute_difference_as_percent_of_the_mean_size": 2.9, "mean_absolute_difference_in_changes_between_members_as_percent_of_their_mean_size": 36.6}, "HSE06 against r²SCAN+rVV10": {"on_each_member's_sign": {"agree": 2, "disagree": 0}, "on_each_pair's_order": {"agree": 1, "disagree": 0}, "mean_difference": -17.0, "mean_absolute_difference_as_percent_of_the_mean_size": 2.8, "mean_absolute_difference_in_changes_between_members_as_percent_of_their_mean_size": 35.1}}}, {"quantity": "the film's gap, in eV", "methods_and_checks": ["Single points, in VASP unless another code is named, on r²SCAN+rVV10 structures that the learned potential PET-MAD searched, at 0 K with static nuclei. One-shot HSE06 is HSE06's energy and levels on r²SCAN+rVV10's orbitals, without self-consistency. The crystals' ionisation energies in HSE06, one-shot or self-consistent, against 9 from photoemission on oxides and GaN: 7% off on average (our mark is 10%), and 3 are too large in size; the changes between them are 71% off (mark 50%), and 24 of 27 go the right way. This missed our marks. A search with twice the effort, from another seed, found a lower form, by over 0.02 J/m², in 3 of 34 films with an ending or moved ions that keep their phase. The largest gain was 0.09 J/m², or 8% of their mean surface energy. The records give the forms so found, but a film with no such start may have missed as much. One-shot gaps are wider than self-consistent ones by 10% in TiO2, 32% in CeO2, and within 5% of them in our other compounds that had both."], "members": [{"member": "n = 1", "note": "A film that we count as having left this phase is 0.10 J/m² lower in r²SCAN+rVV10. Any faces with which it leaves its phase are passed over, so its faces needn't be those that it has at other thicknesses. The bare film that its change counts from is only metastable, 0.19 J/m² over one that has left the phase, in r²SCAN+rVV10.", "r²SCAN+rVV10": 4.4, "one-shot HSE06": 5.83, "HSE06": 5.7}, {"member": "n = 2", "note": "A film that we count as having left this phase is 0.09 J/m² lower in r²SCAN+rVV10. The bare film that its change counts from is only metastable, 0.19 J/m² over one that has left the phase, in r²SCAN+rVV10.", "r²SCAN+rVV10": 2.66, "one-shot HSE06": 4.18, "HSE06": 4.11}], "agreement": {"margin": 0.05, "all methods": {"on_each_member's_sign": {"agree": 2, "disagree": 0}, "on_each_pair's_order": {"agree": 1, "disagree": 0}}, "one-shot HSE06 against r²SCAN+rVV10": {"on_each_member's_sign": {"agree": 2, "disagree": 0}, "on_each_pair's_order": {"agree": 1, "disagree": 0}, "mean_difference": 1.47, "mean_absolute_difference_as_percent_of_the_mean_size": 41.8, "mean_absolute_difference_in_changes_between_members_as_percent_of_their_mean_size": 5.2}, "HSE06 against r²SCAN+rVV10": {"on_each_member's_sign": {"agree": 2, "disagree": 0}, "on_each_pair's_order": {"agree": 1, "disagree": 0}, "mean_difference": 1.38, "mean_absolute_difference_as_percent_of_the_mean_size": 39.0, "mean_absolute_difference_in_changes_between_members_as_percent_of_their_mean_size": 8.6}}}, {"quantity": "the crystal's ionisation energy through the film's faces, as their mean, in eV", "methods_and_checks": ["Single points, in VASP unless another code is named, on r²SCAN+rVV10 structures that the learned potential PET-MAD searched, at 0 K with static nuclei. One-shot HSE06 is HSE06's energy and levels on r²SCAN+rVV10's orbitals, without self-consistency. The crystals' ionisation energies in HSE06, one-shot or self-consistent, against 9 from photoemission on oxides and GaN: 7% off on average (our mark is 10%), and 3 are too large in size; the changes between them are 71% off (mark 50%), and 24 of 27 go the right way. This missed our marks. A search with twice the effort, from another seed, found a lower form, by over 0.02 J/m², in 3 of 34 films with an ending or moved ions that keep their phase. The largest gain was 0.09 J/m², or 8% of their mean surface energy. The records give the forms so found, but a film with no such start may have missed as much. One-shot gaps are wider than self-consistent ones by 10% in TiO2, 32% in CeO2, and within 5% of them in our other compounds that had both."], "members": [{"member": "n = 1", "note": "A film that we count as having left this phase is 0.10 J/m² lower in r²SCAN+rVV10. Any faces with which it leaves its phase are passed over, so its faces needn't be those that it has at other thicknesses. The bare film that its change counts from is only metastable, 0.19 J/m² over one that has left the phase, in r²SCAN+rVV10.", "r²SCAN+rVV10": 8.24, "one-shot HSE06": 8.96, "HSE06": 9.0}, {"member": "n = 2", "note": "A film that we count as having left this phase is 0.09 J/m² lower in r²SCAN+rVV10. The bare film that its change counts from is only metastable, 0.19 J/m² over one that has left the phase, in r²SCAN+rVV10.", "r²SCAN+rVV10": 8.64, "one-shot HSE06": 9.36, "HSE06": 9.43}], "agreement": {"margin": 0.05, "all methods": {"on_each_member's_sign": {"agree": 2, "disagree": 0}, "on_each_pair's_order": {"agree": 1, "disagree": 0}}, "one-shot HSE06 against r²SCAN+rVV10": {"on_each_member's_sign": {"agree": 2, "disagree": 0}, "on_each_pair's_order": {"agree": 1, "disagree": 0}, "mean_difference": 0.72, "mean_absolute_difference_as_percent_of_the_mean_size": 8.5, "mean_absolute_difference_in_changes_between_members_as_percent_of_their_mean_size": 0.0}, "HSE06 against r²SCAN+rVV10": {"on_each_member's_sign": {"agree": 2, "disagree": 0}, "on_each_pair's_order": {"agree": 1, "disagree": 0}, "mean_difference": 0.775, "mean_absolute_difference_as_percent_of_the_mean_size": 9.2, "mean_absolute_difference_in_changes_between_members_as_percent_of_their_mean_size": 7.5}}}, {"quantity": "the energy of the change from the bare film, against free O2 at 0 K, in eV for each (O added as a peroxide)", "methods_and_checks": ["Single points, in VASP unless another code is named, on r²SCAN+rVV10 structures that the learned potential PET-MAD searched, at 0 K with static nuclei. One-shot HSE06 is HSE06's energy and levels on r²SCAN+rVV10's orbitals, without self-consistency. It hasn't been checked against measurements. A search with twice the effort, from another seed, found a lower form, by over 0.02 J/m², in 3 of 34 films with an ending or moved ions that keep their phase. The largest gain was 0.09 J/m², or 8% of their mean surface energy. The records give the forms so found, but a film with no such start may have missed as much."], "members": [{"member": "n = 1", "note": "A film that we count as having left this phase is 0.10 J/m² lower in r²SCAN+rVV10. Any faces with which it leaves its phase are passed over, so its faces needn't be those that it has at other thicknesses. The bare film that its change counts from is only metastable, 0.19 J/m² over one that has left the phase, in r²SCAN+rVV10.", "r²SCAN+rVV10": -0.046, "r²SCAN": 0.093, "PBEsol": -0.064, "LDA": -0.388, "one-shot HSE06": 0.293, "HSE06": 0.29}, {"member": "n = 2", "note": "A film that we count as having left this phase is 0.09 J/m² lower in r²SCAN+rVV10. The bare film that its change counts from is only metastable, 0.19 J/m² over one that has left the phase, in r²SCAN+rVV10.", "r²SCAN+rVV10": 0.283, "r²SCAN": 0.412, "PBEsol": 0.224, "LDA": -0.131, "one-shot HSE06": 0.564, "HSE06": 0.558}], "agreement": {"margin": 0.03, "all methods": {"on_each_member's_sign": {"agree": 0, "disagree": 2}, "on_each_pair's_order": {"agree": 1, "disagree": 0}}, "r²SCAN against r²SCAN+rVV10": {"on_each_member's_sign": {"agree": 1, "disagree": 1}, "on_each_pair's_order": {"agree": 1, "disagree": 0}, "mean_difference": 0.134, "mean_absolute_difference_as_percent_of_the_mean_size": 81.5, "mean_absolute_difference_in_changes_between_members_as_percent_of_their_mean_size": 3.0}, "PBEsol against r²SCAN+rVV10": {"on_each_member's_sign": {"agree": 2, "disagree": 0}, "on_each_pair's_order": {"agree": 1, "disagree": 0}, "mean_difference": -0.0385, "mean_absolute_difference_as_percent_of_the_mean_size": 23.4, "mean_absolute_difference_in_changes_between_members_as_percent_of_their_mean_size": 12.5}, "LDA against r²SCAN+rVV10": {"on_each_member's_sign": {"agree": 1, "disagree": 1}, "on_each_pair's_order": {"agree": 1, "disagree": 0}, "mean_difference": -0.378, "mean_absolute_difference_as_percent_of_the_mean_size": 229.8, "mean_absolute_difference_in_changes_between_members_as_percent_of_their_mean_size": 21.9}, "one-shot HSE06 against r²SCAN+rVV10": {"on_each_member's_sign": {"agree": 1, "disagree": 1}, "on_each_pair's_order": {"agree": 1, "disagree": 0}, "mean_difference": 0.31, "mean_absolute_difference_as_percent_of_the_mean_size": 188.4, "mean_absolute_difference_in_changes_between_members_as_percent_of_their_mean_size": 17.6}, "HSE06 against r²SCAN+rVV10": {"on_each_member's_sign": {"agree": 1, "disagree": 1}, "on_each_pair's_order": {"agree": 1, "disagree": 0}, "mean_difference": 0.305, "mean_absolute_difference_as_percent_of_the_mean_size": 185.7, "mean_absolute_difference_in_changes_between_members_as_percent_of_their_mean_size": 18.5}}}, {"quantity": "the mean surface stress, in N/m", "methods_and_checks": ["Single points, in VASP unless another code is named, on r²SCAN+rVV10 structures that the learned potential PET-MAD searched, at 0 K with static nuclei. One-shot HSE06 is HSE06's energy and levels on r²SCAN+rVV10's orbitals, without self-consistency. It hasn't been checked against measurements. A search with twice the effort, from another seed, found a lower form, by over 0.02 J/m², in 3 of 34 films with an ending or moved ions that keep their phase. The largest gain was 0.09 J/m², or 8% of their mean surface energy. The records give the forms so found, but a film with no such start may have missed as much."], "members": [{"member": "n = 1", "note": "A film that we count as having left this phase is 0.10 J/m² lower in r²SCAN+rVV10. Any faces with which it leaves its phase are passed over, so its faces needn't be those that it has at other thicknesses. The bare film that its change counts from is only metastable, 0.19 J/m² over one that has left the phase, in r²SCAN+rVV10.", "r²SCAN+rVV10": 2.5}, {"member": "n = 2", "note": "A film that we count as having left this phase is 0.09 J/m² lower in r²SCAN+rVV10. The bare film that its change counts from is only metastable, 0.19 J/m² over one that has left the phase, in r²SCAN+rVV10.", "r²SCAN+rVV10": 0.94}]}]}